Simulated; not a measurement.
{"formula": "LiB13C2", "space_group": "Imma", "property": "dielectric response", "method": {"name": "r²SCAN perturbation theory, at 0 K", "program": "dft", "known_error": "In our tests against measurements, in r²SCAN, electronic permittivities of main-group and closed-shell compounds were typically 4% too high (65 crystals), and static ones under 20 were 4% off (85, mostly measured at room temperature)."}, "notes": ["The indices and the reflectance, at normal incidence, hold well below the gap and above the vibrations, and the polarisability is by Clausius and Mossotti's relation. A single permittivity is a mean over directions, and the single index and the reflectance follow from the mean electronic permittivity. The principal indices are listed lowest first, and the birefringence is their spread.", "Tensors have x along a and y in the plane of a and b, and a Born tensor is that of the atom at its site's listed position, with a row for each direction of the field. An element's sites are numbered in the structure's order.", "The listed frequencies are harmonic, at Γ and transverse, with each degenerate set given once. Stability away from Γ wasn't calculated.", "The remaining notes are on the crystal's structure and ground state.", "The gap in r²SCAN is typically 20 to 30% too narrow, by our tests."], "structure": {"cell": {"a": 5.664, "b": 10.81, "c": 8.028}, "sites": [["Li", "4e", 0, 0.25, 0.1962], ["B", "4e", 0, 0.25, 0.8641], ["B", "8h", 0, 0.0738, 0.6772], ["B", "8h", 0, 0.1667, 0.4878], ["B", "16j", 0.1604, 0.0689, 0.3408], ["B", "16j", 0.2469, 0.0717, 0.9485], ["C", "8h", 0, 0.1193, 0.8704]], "relaxed_in": "r²SCAN", "starting_structure": "a calculated one from the Materials Project"}, "values": {"static_permittivity": 12.9, "electronic_permittivity": 6.67, "ionic_permittivity": 6.24, "refractive_index": 2.58, "principal_refractive_indices": [2.534, 2.578, 2.636], "birefringence": 0.102, "reflectance_below_the_gap": 0.195, "electronic_polarisability_Å3_per_formula_unit": 19.2, "static_permittivity_tensor": [[19.3, 0, 0], [0, 10.1, 0], [0, 0, 9.29]], "electronic_permittivity_tensor": [[6.42, 0, 0], [0, 6.95, 0], [0, 0, 6.65]], "born_charges_e": [{"site": "Li", "mean": 1.46, "tensor": [[1.15, 0, 0], [0, 1.75, 0], [0, 0, 1.48]]}, {"site": "B1", "mean": 1.9, "tensor": [[0.82, 0, 0], [0, 4.41, 0], [0, 0, 0.48]]}, {"site": "B2", "mean": 0.21, "tensor": [[-0.23, 0, 0], [0, -0.07, 0.64], [0, 0.32, 0.93]]}, {"site": "B3", "mean": -0.09, "tensor": [[-0.27, 0, 0], [0, 0.35, 0.1], [0, 0.18, -0.36]]}, {"site": "B4", "mean": -0.25, "tensor": [[-0.14, 0, -0.31], [-0.04, -0.53, -0.09], [-0.23, 0, -0.08]]}, {"site": "B5", "mean": 0.31, "tensor": [[0.81, -0.33, 0.48], [-0.54, 0.03, -0.15], [0.61, -0.15, 0.09]]}, {"site": "C", "mean": -1.91, "tensor": [[-1.83, 0, 0], [0, -2.34, -0.28], [0, 0, -1.56]]}], "infrared_active_frequencies_cm-1": [78, 247, 252, 362, 465, 475, 512, 545, 552, 572, 572, 602, 608, 617, 635, 659, 716, 724, 745, 757, 759, 785, 787, 814, 859, 865, 866, 947, 950, 960, 1001, 1015, 1031, 1060, 1163, 1675], "permittivity_that_each_adds": [4.14, 0.76, 0.82, 0.01, 0.02, 0.06, 0.0, 0.0, 0.0, 0.0, 0.0, 0.0, 0.01, 0.0, 0.0, 0.0, 0.01, 0.01, 0.02, 0.01, 0.01, 0.0, 0.0, 0.01, 0.01, 0.0, 0.0, 0.0, 0.0, 0.0, 0.01, 0.08, 0.02, 0.11, 0.0, 0.12], "other_optical_frequencies_cm-1": [220, 232, 273, 354, 362, 364, 383, 406, 420, 428, 453, 457, 528, 539, 544, 569, 575, 580, 600, 612, 619, 635, 652, 668, 672, 715, 718, 720, 721, 731, 741, 754, 755, 759, 772, 777, 781, 813, 840, 843, 868, 871, 880, 884, 937, 978, 982, 992, 994, 998, 1015, 1029, 1029, 1056, 1085, 1177, 1670], "highest_polar_longitudinal_frequency_cm-1": 1720}, "ground_state": {"method": "r²SCAN", "program": "dft", "energy_above_hull_meV_per_atom": 0, "magnetic_order": "none"}, "notes_on_the_results": {"notes": ["Of the 6.24 that the ions add to the mean permittivity, 4.14 comes from the vibration at 78 cm⁻¹ (kinetic energy 96% Li), 0.82 from that at 252 cm⁻¹ (92% Li) and 0.76 from that at 247 cm⁻¹ (92% Li). The polar vibrations' mean frequency, weighted by what each adds and taken over inverse squares, is 95 cm⁻¹.", "The lowest optical vibration's kinetic energy is 96% Li, and the highest one's 64% B and 36% C.", "The structure's symmetry forbids piezoelectricity."]}, "run_times": {"this_property": ["r²SCAN DFPT Γ-point phonons, permittivity and Born charges with their ground state (32 atoms, 45 k-points, further k-points of its own for the field's response): 51 s on 16 vCPUs (AMD EPYC).", "r²SCAN DFPT Γ-point phonons with their ground state (32 atoms, 160 k-points): 94 s on 16 vCPUs (AMD EPYC).", "Together these used 39 vCPU-minutes."]}}